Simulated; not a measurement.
{"material": "NaTa₀.₂₅Nb₀.₇₅O₃/AgTaO₃ on AgTaO₃(001)", "family": "junctions of perovskite oxides", "design": {"substrate": "AgTaO3", "face": "001", "first": "NaTa0.25Nb0.75O3", "second": "AgTaO3"}, "junction": "NaTa₀.₂₅Nb₀.₇₅O₃/AgTaO₃ on AgTaO₃(001)", "structure": "perovskite", "substrate": "AgTaO₃", "face": "(001)", "method": {"program": "dft", "version": "0.2.0 for most permittivities and relaxations of superlattices", "settings": "PAW at 520 eV. Each layer is relaxed in r²SCAN as a strained bulk crystal. Its band edges are those of a dielectric-dependent hybrid, which is PBE0 with its share of exact exchange set once to the inverse of the layer's electronic permittivity in r²SCAN. r²SCAN adds the shifts from a finer k-mesh and from spin–orbit coupling. The potentials at the atoms of an r²SCAN superlattice line up the two layers, whose middles are held while the interfaces relax, and the barriers are the mean of its two interfaces'."}, "check_against_measurements": {"summary": "The barrier for holes was compared with five measured junctions (Schafranek et al., 2011; Treske et al., 2015; Baniecki et al., 2017; Kim et al., 2019; Hoffmann et al., 2026), which are too few for a verdict. Two of the five are photoemission values that their authors think 0.3 and 0.4 eV too small, and two more junctions were left out since laboratories disagree. Its mean error was 0.58 eV in a value, more than the measured values' mean size of 0.34 eV, and 0.43 eV in a change between two junctions, which beats predicting no change (0.73 eV) only through one of the five. Two barriers calculated as 1.1 eV were measured as 0.16 and 0.30 eV, and one calculated as −0.54 eV as 0.15 eV. HSE06, which hadn't been chosen beforehand, did better on the same five, with 0.37 eV in a value and 0.16 eV in a change. The barrier for electrons did worse than predicting no change, with a mean error of 1.2 eV on six junctions, whose values were derived from valence offsets and gaps, or from tunnelling fits that their authors call underestimates (Kim et al., 2017 and 2019; Cho et al., 2021). Alloys and the gaps are unchecked.", "properties": {"barrier for holes": {"bar": "missed, with too few cases, an error in a change of 0.43 eV, against a bar of 0.35 and 0.73 for predicting no change, and an error in a value of 0.58 eV, against a bar of 0.17", "least_change_taken_as_resolved": "0.75 eV"}}, "failed": {"barrier for electrons": "an error in a change of 0.83 eV, against a bar of 0.13 and 0.27 for predicting no change"}}, "warnings": "An alloy is one small ordered cell, the interfaces are undoped, and the atoms don't vibrate. Whether a layer could be grown, or would relax its strain, separate or take another structure, is untested. Each bulk layer keeps a centre of inversion, so a ferroelectric is calculated unpolarised. The superlattice's free planes can polarise. In five junctions with a titanate, barring their moves in the plane changed the r²SCAN line-up by up to 0.05 eV. Relaxed in the DFT code's r²SCAN, eleven alloys' lattice constants lay from 0.1% below to 0.8% above the interpolated ones, so an alloy's strains can be out by that much. Two B cations in equal amounts are in rock-salt order, whose gap may be far from a random alloy's. The layers share an AO plane at one interface and a BO₂ plane at the other, and the barriers are the mean of the two. Those planes leave no charge even where the cations' valences differ, so any electron gas is left out.", "definitions": "The barrier for electrons is the second layer's conduction edge less the first's, and that for holes is the first's valence edge less the second's. Of the four methods, the last is the result, and the only one that the check against measurements speaks of. The substrate only sets the lattice in the plane. Strain is positive under tension, against a lattice that in an alloy is interpolated linearly between calculated ones.", "barriers_from_the_first_layer_into_the_second_eV": {"r²SCAN": {"electrons": 0.481, "holes": -0.563}, "HSE06": {"electrons": 0.546, "holes": -0.434}, "dielectric-dependent hybrid": {"electrons": 0.491, "holes": -0.567}, "that hybrid with spin–orbit coupling": {"electrons": 0.483, "holes": -0.658}}, "calculated_alignment": "staggered (type II)", "layers": [{"material": "NaTa₀.₂₅Nb₀.₇₅O₃", "is_an_ordered_model_of_an_alloy": true, "strains_along_the_cell_vectors_in_the_plane_percent": [1.13, 1.13], "principal_strains_in_the_plane_percent": [1.13, 1.13], "strain_along_the_growth_percent": -0.25, "mean_bonds_A": {"Ta–O": 1.987, "Nb–O": 1.989}, "mean_B_O_B_angles_degrees": {"in the plane": 159.8, "across the plane": 156.8}, "electronic_permittivity_r2scan": 5.36, "share_of_exact_exchange": 0.186, "orbitals_of_the_edges_r2scan": {"valence": {"O 2p": 0.996}, "conduction": {"O 2p": 0.016, "Ta 5d": 0.009, "Nb 4d": 0.974}}, "gap_eV": {"r²SCAN": 2.395, "HSE06": 3.307, "dielectric-dependent hybrid": 3.507, "that hybrid with spin–orbit coupling": 3.499}, "structure_before_relaxing_A": {"symbols": ["O", "O", "O", "O", "O", "O", "O", "O", "O", "O", "O", "O", "Ta", "Nb", "Nb", "Nb", "Na", "Na", "Na", "Na"], "cell": [[5.554, 0.0, 0.0], [0.0, 5.554, 0.0], [0.0, 0.0, 7.713868]], "positions": [[1.24965, 1.52735, -0.192868], [4.02665, 1.24965, 0.192868], [1.52735, 4.30435, -0.192868], [4.30435, 4.02665, 0.192868], [0.277669, 0.0, 1.928467], [2.499331, 2.777, 1.928467], [1.24965, 1.52735, 4.049802], [4.02665, 1.24965, 3.664066], [1.52735, 4.30435, 4.049802], [4.30435, 4.02665, 3.664066], [-0.277669, 0.0, 5.785401], [3.054669, 2.777, 5.785401], [0.0, 0.0, 0.0], [2.777, 2.777, 0.0], [0.0, 0.0, 3.856934], [2.777, 2.777, 3.856934], [2.777, 0.0, 1.928467], [0.0, 2.777, 1.928467], [2.777, 0.0, 5.785401], [0.0, 2.777, 5.785401]]}, "structure_after_relaxing_A": {"symbols": ["O", "O", "O", "O", "O", "O", "O", "O", "O", "O", "O", "O", "Ta", "Nb", "Nb", "Nb", "Na", "Na", "Na", "Na"], "cell": [[5.554, 0.0, 0.0], [0.0, 5.554, 0.0], [0.000514, -0.000526, 7.746898]], "positions": [[1.240647, 1.532144, 7.466836], [4.020166, 1.242187, 0.280105], [1.534348, 4.311287, 7.466793], [4.313866, 4.02133, 0.280062], [0.393692, 0.059156, 1.936234], [2.383795, 2.836399, 1.936395], [1.235704, 1.539498, 4.152595], [4.012424, 1.236905, 3.59417], [1.542089, 4.316569, 4.152729], [4.318809, 4.013976, 3.594303], [5.160822, -0.059682, 5.810664], [3.170718, 2.717075, 5.810503], [0.0, -0.0, -0.0], [2.777, 2.777, -0.0], [0.000257, -0.000263, 3.873449], [2.777257, 2.776737, 3.873449], [2.807108, -0.109911, 1.940226], [-0.031732, 2.668359, 1.940135], [2.747405, 0.109385, 5.806673], [0.032245, 2.885115, 5.806763]]}}, {"material": "AgTaO₃", "is_an_ordered_model_of_an_alloy": false, "strains_along_the_cell_vectors_in_the_plane_percent": [0.0, 0.0], "principal_strains_in_the_plane_percent": [0.0, 0.0], "strain_along_the_growth_percent": 0.07, "mean_bonds_A": {"Ta–O": 1.99}, "mean_B_O_B_angles_degrees": {"in the plane": 161.3, "across the plane": 162.3}, "electronic_permittivity_r2scan": 5.93, "share_of_exact_exchange": 0.169, "orbitals_of_the_edges_r2scan": {"valence": {"O 2p": 0.436, "Ag 4d": 0.559}, "conduction": {"Ta 5d": 1.0}}, "gap_eV": {"r²SCAN": 2.314, "HSE06": 3.42, "dielectric-dependent hybrid": 3.431, "that hybrid with spin–orbit coupling": 3.324}, "structure_before_relaxing_A": {"symbols": ["O", "O", "O", "O", "O", "O", "O", "O", "O", "O", "O", "O", "Ta", "Ta", "Ta", "Ta", "Ag", "Ag", "Ag", "Ag"], "cell": [[5.554, 0.0, 0.0], [0.0, 5.554, 0.0], [0.0, 0.0, 7.854]], "positions": [[1.24965, 1.52735, -0.196364], [4.02665, 1.24965, 0.196364], [1.52735, 4.30435, -0.196364], [4.30435, 4.02665, 0.196364], [0.277681, 0.0, 1.9635], [2.499319, 2.777, 1.9635], [1.52735, 1.24965, 4.123364], [4.30435, 1.52735, 3.730636], [1.24965, 4.02665, 4.123364], [4.02665, 4.30435, 3.730636], [-0.277681, 0.0, 5.8905], [3.054681, 2.777, 5.8905], [0.0, 0.0, 0.0], [2.777, 2.777, 0.0], [0.0, 0.0, 3.927], [2.777, 2.777, 3.927], [2.777, 0.0, 1.9635], [0.0, 2.777, 1.9635], [2.777, 0.0, 5.8905], [0.0, 2.777, 5.8905]]}, "structure_after_relaxing_A": {"symbols": ["O", "O", "O", "O", "O", "O", "O", "O", "O", "O", "O", "O", "Ta", "Ta", "Ta", "Ta", "Ag", "Ag", "Ag", "Ag"], "cell": [[5.554, 0.0, 0.0], [0.0, 5.554, 0.0], [0.0, 0.131086, 7.859649]], "positions": [[1.218605, 1.688135, 7.64296], [3.995605, 1.219952, 0.21669], [1.558395, 4.465135, 7.64296], [4.335395, 3.996952, 0.21669], [0.306145, 0.032772, 1.964912], [2.470855, 2.809772, 1.964912], [1.558395, 1.285495, 4.146514], [4.335395, 1.622592, 3.713135], [1.218605, 4.062495, 4.146514], [3.995605, 4.399592, 3.713135], [5.247855, 0.098315, 5.894737], [3.083145, 2.875315, 5.894737], [0.0, -0.0, 0.0], [2.777, 2.777, -0.0], [0.0, 0.065543, 3.929825], [2.777, 2.842543, 3.929825], [2.769594, 0.032772, 1.964912], [0.007406, 2.809772, 1.964912], [2.784406, 0.098315, 5.894737], [-0.007406, 2.875315, 5.894737]]}}], "superlattice": {"thicknesses_A": {"AgTaO₃": 21.6, "NaTa₀.₂₅Nb₀.₇₅O₃": 25.2}, "atoms_held": [1, 3, 6, 8, 11, 14, 17, 20, 23, 26, 29, 31, 34, 36, 39, 42, 45, 48, 51, 53, 56, 59, 63, 66, 70, 73, 76, 79, 82, 85, 89, 92, 95, 98, 102, 105, 108, 111, 115, 118], "structure_before_relaxing_A": {"symbols": ["O", "O", "O", "O", "O", "O", "O", "O", "O", "O", "O", "O", "O", "O", "O", "O", "O", "O", "O", "O", "O", "O", "O", "O", "O", "O", "O", "O", "O", "O", "O", "O", "O", "Ta", "Ta", "Ta", "Ta", "Ta", "Ta", "Ta", "Ta", "Ta", "Ta", "Ta", "Ag", "Ag", "Ag", "Ag", "Ag", "Ag", "Ag", "Ag", "Ag", "Ag", "Ag", "O", "O", "O", "O", "O", "O", "O", "O", "O", "O", "O", "O", "O", "O", "O", "O", "O", "O", "O", "O", "O", "O", "O", "O", "O", "O", "O", "O", "O", "O", "O", "O", "O", "O", "O", "O", "O", "O", "O", "Ta", "Ta", "Ta", "Nb", "Nb", "Nb", "Nb", "Nb", "Nb", "Nb", "Nb", "Nb", "Nb", "Na", "Na", "Na", "Na", "Na", "Na", "Na", "Na", "Na", "Na", "Na", "Na", "Na"], "cell": [[5.554, 0.0, 0.0], [0.0, 5.554, 0.0], [0.00167, 0.358777, 46.791453]], "positions": [[1.220275, 1.915826, 46.574764], [1.218605, 1.688135, 7.64296], [1.218605, 1.819221, 15.502609], [3.995605, 1.351038, 8.076339], [3.995605, 1.482124, 15.935988], [1.560066, 4.692826, 46.574764], [1.558395, 4.465135, 7.64296], [1.558395, 4.596221, 15.502609], [4.335395, 4.128038, 8.076339], [4.335395, 4.259124, 15.935988], [0.306145, 0.032772, 1.964912], [0.306145, 0.163858, 9.824561], [0.306145, 0.294944, 17.68421], [2.470855, 2.809772, 1.964912], [2.470855, 2.940858, 9.824561], [2.470855, 3.071944, 17.68421], [1.558395, 1.285495, 4.146514], [1.558395, 1.416581, 12.006163], [1.558395, 1.547667, 19.865812], [4.335395, 1.622592, 3.713135], [4.335395, 1.753678, 11.572784], [4.335395, 1.884764, 19.432433], [1.218605, 4.062495, 4.146514], [1.218605, 4.193581, 12.006163], [1.218605, 4.324667, 19.865812], [3.995605, 4.399592, 3.713135], [3.995605, 4.530678, 11.572784], [3.995605, 4.661764, 19.432433], [5.247855, 0.098315, 5.894737], [5.247855, 0.229401, 13.754386], [3.083145, 2.875315, 5.894737], [3.083145, 3.006401, 13.754386], [3.083145, 3.137487, 21.614035], [0.0, -0.0, -0.0], [5.554, 0.131086, 7.859649], [5.554, 0.262172, 15.719298], [2.777, 2.908086, 7.859649], [2.777, 3.039172, 15.719298], [5.554, 0.065543, 3.929825], [5.554, 0.196629, 11.789474], [5.554, 0.327715, 19.649123], [2.777, 2.842543, 3.929825], [2.777, 2.973629, 11.789474], [2.777, 3.104715, 19.649123], [2.769594, 0.032772, 1.964912], [2.769594, 0.163858, 9.824561], [2.769594, 0.294944, 17.68421], [0.007406, 2.809772, 1.964912], [0.007406, 2.940858, 9.824561], [0.007406, 3.071944, 17.68421], [2.784406, 0.098315, 5.894737], [2.784406, 0.229401, 13.754386], [5.546594, 2.875315, 5.894737], [5.546594, 3.006401, 13.754386], [5.546594, 3.137487, 21.614035], [1.240262, 1.893025, 23.270697], [1.240776, 1.892499, 31.017595], [1.24129, 1.891973, 38.764493], [4.020295, 1.602542, 23.830864], [4.020809, 1.602016, 31.577762], [4.021323, 1.60149, 39.32466], [4.020166, 1.242187, 0.280105], [1.533963, 4.672168, 23.270654], [1.534477, 4.671642, 31.017552], [1.534991, 4.671116, 38.76445], [4.313995, 4.381685, 23.830821], [4.314509, 4.381159, 31.577719], [4.315023, 4.380633, 39.324617], [4.313866, 4.02133, 0.280062], [0.393821, 0.419511, 25.486993], [0.394335, 0.418985, 33.233891], [0.394849, 0.418459, 40.980789], [2.383924, 3.196754, 25.487154], [2.384438, 3.196228, 33.234052], [2.384952, 3.195702, 40.98095], [1.235833, 1.899853, 27.703354], [1.236347, 1.899327, 35.450252], [1.236861, 1.898801, 43.19715], [4.012553, 1.59726, 27.144929], [4.013067, 1.596734, 34.891827], [4.013581, 1.596208, 42.638725], [1.542218, 4.676924, 27.703488], [1.542732, 4.676398, 35.450386], [1.543246, 4.675872, 43.197284], [4.318938, 4.374331, 27.145062], [4.319452, 4.373805, 34.89196], [4.319966, 4.373279, 42.638858], [5.160437, 0.301199, 21.614525], [5.160951, 0.300673, 29.361423], [5.161465, 0.300147, 37.108321], [5.161979, 5.853621, 44.855219], [3.170847, 3.07743, 29.361262], [3.171361, 3.076904, 37.10816], [3.171875, 3.076378, 44.855058], [5.554129, 0.360355, 23.550759], [5.554643, 0.359829, 31.297657], [5.555157, 0.359303, 39.044555], [2.777129, 3.137355, 23.550759], [2.777643, 3.136829, 31.297657], [2.778157, 3.136303, 39.044555], [2.777, 2.777, -0.0], [5.554386, 0.360092, 27.424208], [5.5549, 0.359566, 35.171106], [5.555414, 0.35904, 42.918004], [2.777386, 3.137092, 27.424208], [2.7779, 3.136566, 35.171106], [2.778414, 3.13604, 42.918004], [2.807237, 0.250444, 25.490985], [2.807751, 5.803918, 33.237883], [2.808265, 5.803392, 40.984781], [5.522397, 3.028714, 25.490894], [5.522911, 3.028188, 33.237792], [5.523425, 3.027662, 40.98469], [2.74702, 0.470266, 21.610534], [2.747534, 0.46974, 29.357432], [2.748048, 0.469214, 37.10433], [2.748562, 0.468688, 44.851228], [0.032374, 3.24547, 29.357522], [0.032888, 3.244944, 37.10442], [0.033402, 3.244418, 44.851318]]}, "structure_after_relaxing_A": {"symbols": ["O", "O", "O", "O", "O", "O", "O", "O", "O", "O", "O", "O", "O", "O", "O", "O", "O", "O", "O", "O", "O", "O", "O", "O", "O", "O", "O", "O", "O", "O", "O", "O", "O", "Ta", "Ta", "Ta", "Ta", "Ta", "Ta", "Ta", "Ta", "Ta", "Ta", "Ta", "Ag", "Ag", "Ag", "Ag", "Ag", "Ag", "Ag", "Ag", "Ag", "Ag", "Ag", "O", "O", "O", "O", "O", "O", "O", "O", "O", "O", "O", "O", "O", "O", "O", "O", "O", "O", "O", "O", "O", "O", "O", "O", "O", "O", "O", "O", "O", "O", "O", "O", "O", "O", "O", "O", "O", "O", "O", "Ta", "Ta", "Ta", "Nb", "Nb", "Nb", "Nb", "Nb", "Nb", "Nb", "Nb", "Nb", "Nb", "Na", "Na", "Na", "Na", "Na", "Na", "Na", "Na", "Na", "Na", "Na", "Na", "Na"], "cell": [[5.554, 0.0, 0.0], [0.0, 5.554, 0.0], [0.00167, 0.358777, 46.791453]], "positions": [[1.187033, 1.926088, 46.500888], [1.218605, 1.688135, 7.64296], [1.218178, 1.820498, 15.50571], [3.995605, 1.351038, 8.076339], [3.994663, 1.48296, 15.942508], [1.588669, 4.704108, 46.50422], [1.558395, 4.465135, 7.64296], [1.55747, 4.596043, 15.498252], [4.335395, 4.128038, 8.076339], [4.335839, 4.259375, 15.938789], [0.327128, 0.010054, 1.960386], [0.306145, 0.163858, 9.824561], [0.312882, 0.291828, 17.688579], [2.451071, 2.797841, 1.962517], [2.470855, 2.940858, 9.824561], [2.461502, 3.086122, 17.686863], [1.559968, 1.279392, 4.149355], [1.558395, 1.416581, 12.006163], [1.571251, 1.542, 19.895791], [4.337139, 1.615384, 3.701148], [4.335395, 1.753678, 11.572784], [4.346922, 1.897911, 19.429219], [1.219435, 4.05563, 4.152423], [1.218605, 4.193581, 12.006163], [1.241198, 4.34918, 19.908072], [3.996556, 4.393683, 3.70442], [3.995605, 4.530678, 11.572784], [3.974001, 4.690869, 19.453568], [5.246448, 0.094143, 5.891768], [5.247855, 0.229401, 13.754386], [3.086157, 2.86948, 5.89281], [3.083145, 3.006401, 13.754386], [3.110458, 3.154947, 21.602502], [-0.016709, 0.131919, 2.3e-05], [5.554, 0.131086, 7.859649], [5.557388, 0.261854, 15.723102], [2.777, 2.908086, 7.859649], [2.779567, 3.038708, 15.719958], [5.563055, 0.069828, 3.927478], [5.554, 0.196629, 11.789474], [5.536469, 0.264714, 19.657724], [2.781593, 2.849594, 3.92528], [2.777, 2.973629, 11.789474], [2.769872, 3.028846, 19.651564], [2.764216, 0.053772, 1.967757], [2.769594, 0.163858, 9.824561], [2.764819, 0.278508, 17.68161], [0.020392, 2.818495, 1.963744], [0.007406, 2.940858, 9.824561], [0.008806, 3.064878, 17.689479], [2.787942, 0.096486, 5.894479], [2.784406, 0.229401, 13.754386], [5.546065, 2.871783, 5.893491], [5.546594, 3.006401, 13.754386], [5.535357, 3.098653, 21.608141], [1.189283, 1.967327, 23.322764], [1.240776, 1.892499, 31.017595], [1.229914, 1.890991, 38.776382], [3.962778, 1.575144, 23.821456], [4.020809, 1.602016, 31.577762], [4.001655, 1.575886, 39.311602], [3.9431, 1.150523, 0.20866], [1.604017, 4.765169, 23.33303], [1.534477, 4.671642, 31.017552], [1.544672, 4.668492, 38.777564], [4.356309, 4.36795, 23.844118], [4.314509, 4.381159, 31.577719], [4.33296, 4.354894, 39.305397], [4.390091, 3.930194, 0.20571], [0.364647, 0.490673, 25.488622], [0.394335, 0.418985, 33.233891], [0.365049, 0.374572, 40.98588], [2.406295, 3.245516, 25.49005], [2.384438, 3.196228, 33.234052], [2.415054, 3.154916, 40.987064], [1.177005, 1.980104, 27.698274], [1.236347, 1.899327, 35.450252], [1.164445, 1.950496, 43.184239], [3.938932, 1.55697, 27.152616], [4.013067, 1.596734, 34.891827], [3.952427, 1.522431, 42.671821], [1.598471, 4.75658, 27.687013], [1.542732, 4.676398, 35.450386], [1.620892, 4.730218, 43.186728], [4.389642, 4.335325, 27.144359], [4.319452, 4.373805, 34.89196], [4.386885, 4.297754, 42.670024], [5.213242, 0.377706, 21.607096], [5.169417, 0.321016, 29.358931], [5.161465, 0.300147, 37.108321], [5.198834, 5.803747, 44.85942], [3.162602, 3.106115, 29.359446], [3.171361, 3.076904, 37.10816], [3.137173, 3.031896, 44.858616], [5.583463, 0.23625, 23.555805], [5.554643, 0.359829, 31.297657], [5.533294, 0.461537, 39.046569], [2.764483, 3.009438, 23.562917], [2.777643, 3.136829, 31.297657], [2.795156, 3.24308, 39.044561], [2.792908, 2.916865, -0.003157], [5.581013, 0.207847, 27.418551], [5.5549, 0.359566, 35.171106], [5.523774, 0.525043, 42.927259], [2.746772, 2.982913, 27.422495], [2.7779, 3.136566, 35.171106], [2.811117, 3.305034, 42.925279], [2.817654, 0.110033, 25.48492], [2.807751, 5.803918, 33.237883], [2.733524, 5.987114, 40.971288], [5.513723, 2.900215, 25.491953], [5.522911, 3.028188, 33.237792], [5.595113, 3.194033, 40.967828], [2.796693, 0.192069, 21.546367], [2.781033, 0.390632, 29.388682], [2.748048, 0.469214, 37.10433], [2.742429, 0.622234, 44.856221], [-0.00301, 3.173943, 29.393336], [0.032888, 3.244944, 37.10442], [0.038515, 3.383798, 44.85273]]}}, "run_times": ["r²SCAN relaxation of a strained layer in the DFT code, 4 runs (20 atoms): 20 to 70 s each on 16 vCPUs (AMD EPYC, Intel Xeon).", "r²SCAN bands and permittivity of a strained layer in the DFT code, 2 runs (20 atoms): 97 to 118 s each on 16 vCPUs (Intel Xeon).", "r²SCAN, HSE06, dielectric-dependent hybrid and spin–orbit levels of a strained layer in the DFT code, 2 runs (20 atoms): 158 to 191 s each on 16 vCPUs (AMD EPYC, Intel Xeon).", "r²SCAN relaxation of the superlattice (120 atoms): 390 s on 16 vCPUs (Intel Xeon)."]}